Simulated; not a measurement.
{"formula": "Mn3TiSe6", "space_group": "R3", "property": "lattice thermal conductivity", "of": {"temperature_K": 300}, "method": {"name": "the phonons' Boltzmann equation with three-phonon, four-phonon and isotope scattering but none by electrons or spins, and wave-like tunnelling between branches, on forces from r²SCAN", "program": "The DFT code, phono3py 4.13 and FourPhonon 1.3, with our own scripts for the force constants", "known_error": "In our test on six metals, against the lattice's part in published calculations that have the electrons' scattering, three came within 15% and three were about 2 to 4 times too high, and four carbides and nitrides that we checked for their high values were 4 to 9 times too high."}, "notes": ["The crystal is taken as perfectly ordered, and any mixing of its elements on one kind of site, as in a solid solution, would usually lower the conductivity, and greatly if their masses differ widely.", "The conductivity is a mean over directions, for the perfect lattice as it is at 0 K, whether or not that survives to this temperature.", "The force constants were fitted to the forces in 142 randomly displaced supercells, without the long-range forces of Born charges, which need a gap.", "The forces are those of the ferromagnetic state that was calculated, at 0 K. Heat that the spins carry is left out, and so is their scattering of phonons. That scattering would lower the lattice's part, above all where the spins are disordered.", "In r²SCAN the crystal has no gap, or one of under 0.1 eV. Heat that electrons carry, which is most of a good metal's, is left out, and so is their scattering of phonons. In our test, InAs, InSb and black phosphorus, whose calculated gaps are under 0.1 eV, came within 13% of their measured conductivities. Cu, TiC and θ-TaN came within 15% of the lattice's part in published calculations that have that scattering, but W was 4 times as high. Al was about 2 to 3.5 times as high as published even without it. TiN, HfN, TaC and NbC, which were checked for their high values, were 4 to 9 times as high as published lattice parts.", "The strongest bonds set the cubic forces' share, which says little of a loosely held atom.", "The carriers' medians are weighted by the heat that each mode carries, and that of the free path needn't be the product of the other two. These medians follow whichever modes still carry the heat, so more scattering can raise them.", "Branches are counted from the lowest at each wavevector.", "The phonons' mesh has 1,089 wavevectors, and a listed mode's share of the heat is that of all its equivalent wavevectors together. The modes nearest Γ also stand for the longer waves that the mesh misses, so their shares, and those of the lowest frequencies, depend on the mesh.", "Tunnelling between branches is in the conductivity, and is left out of the shares of the heat and of the medians.", "An element's sites are numbered in the order in which the structure lists them.", "The heat capacity and the diffusivity too are the vibrations' alone.", "The supercells' electrons are smeared by 0.2 eV, which weakens any anomaly that comes from the Fermi surface.", "Wavevectors q are in the reciprocal axes of the conventional cell.", "The remaining notes are on the crystal's structure and ground state.", "Without a U, r²SCAN can turn an insulating sulfide or selenide with moments into a metal, as r²SCAN did GaV₄S₈ in our tests, though most such metals had no gap in HSE06 either.", "r²SCAN can give a metal moments that are too large, or that the real one lacks, and can choose the wrong order."], "caution": "The crystal's structure or ground state is in some doubt; see the notes after the results.", "values": {"conductivity_W_per_m_K": 1.9, "conductivity_by_axis_W_per_m_K": {"a": 1.7, "b": 1.7, "c": 2.4}, "isotopically_pure_conductivity_W_per_m_K": 2.0, "conductivity_in_100_nm_grains_W_per_m_K": 1.5, "conductivity_by_axis_within_one_100_nm_grain_W_per_m_K": {"a": 1.4, "b": 1.4, "c": 1.9}, "frequency_below_which_heat_is_carried_in_100_nm_grains_cm-1": {"50%": 50, "90%": 105}, "percent_of_heat_by_the_lowest_three_branches_in_100_nm_grains": 78, "lattice_thermal_diffusivity_mm2_per_s": 1.0, "isochoric_heat_capacity_MJ_per_m3_K": 1.86, "heat_carriers": {"median_free_path_nm": 17, "median_speed_km_per_s": 2.0, "median_lifetime_ps": 7.5, "percent_of_heat_capacity_that_carries_half_the_heat": 1.1}, "frequency_below_which_heat_is_carried_cm-1": {"50%": 45, "90%": 94}, "percent_of_heat_by_frequency_cm-1": {"0 to 20": 12, "20 to 40": 31, "40 to 60": 31, "60 to 80": 12, "80 to 100": 5, "100 to 120": 4, "120 to 140": 2, "over 140": 3}, "percent_of_heat_by_branch": {"1": 28, "2": 25, "3": 30, "4": 2, "5": 1, "6": 1, "7 to 30": 12}, "modes_that_carry_the_most_heat": [{"branch": 3, "at": "q = (1/11, 0, 0)", "equivalent_wavevectors": 6, "frequency_cm-1": 24, "speed_km_per_s": 4.3, "lifetime_ps": 32, "percent_of_heat": 6.1}, {"branch": 3, "at": "q = (0, 0, 1/3)", "equivalent_wavevectors": 2, "frequency_cm-1": 27, "speed_km_per_s": 4.2, "lifetime_ps": 59, "percent_of_heat": 4.9}, {"branch": 2, "at": "q = (1/11, 0, 0)", "equivalent_wavevectors": 6, "frequency_cm-1": 12, "speed_km_per_s": 2.3, "lifetime_ps": 47, "percent_of_heat": 2.6}, {"branch": 1, "at": "q = (1/11, 0, 1/3)", "equivalent_wavevectors": 6, "frequency_cm-1": 18, "speed_km_per_s": 2.1, "lifetime_ps": 49, "percent_of_heat": 2.3}, {"branch": 3, "at": "q = (1/11, 0, 1/3)", "equivalent_wavevectors": 6, "frequency_cm-1": 35, "speed_km_per_s": 4.0, "lifetime_ps": 14, "percent_of_heat": 2.2}, {"branch": 3, "at": "q = (1/11, 1/11, 0)", "equivalent_wavevectors": 6, "frequency_cm-1": 40, "speed_km_per_s": 4.0, "lifetime_ps": 15, "percent_of_heat": 2.0}, {"branch": 2, "at": "q = (0, 1/11, 1/3)", "equivalent_wavevectors": 6, "frequency_cm-1": 18, "speed_km_per_s": 2.2, "lifetime_ps": 40, "percent_of_heat": 1.9}, {"branch": 3, "at": "q = (0, 1/11, 1/3)", "equivalent_wavevectors": 6, "frequency_cm-1": 36, "speed_km_per_s": 4.0, "lifetime_ps": 9.5, "percent_of_heat": 1.6}], "heat_capacity_weighted_anharmonic_linewidth_percent_of_frequency": 3.2, "cubic_forces_at_classical_thermal_displacements_percent_of_harmonic": 23, "four_phonon_percent_of_heat_carrying_phonons_scattering": 6, "tunnelling_percent_of_conductivity": 14}, "structure": {"cell": {"a": 6.489, "c": 17.571}, "sites": [["Mn", "3a", 0, 0, 0], ["Mn", "3a", 0, 0, 0.1875], ["Mn", "3a", 0, 0, 0.4962], ["Ti", "3a", 0, 0, 0.6834], ["Se", "9b", 0.0078, 0.6913, 0.5917], ["Se", "9b", 0.0199, 0.3466, 0.7574]], "relaxed_in": "r²SCAN", "starting_structure": "a calculated one from the Alexandria database"}, "ground_state": {"method": "r²SCAN", "program": "dft", "energy_above_hull_meV_per_atom": 64, "magnetic_order": "ferromagnetic"}, "notes_on_the_results": {"notes": ["The conductivity would be 5% higher without four-phonon scattering, and unchanged in the relaxation-time approximation.", "Our own correction for the longest sound waves, which phono3py's mesh samples poorly, gives 10% of the conductivity.", "The grains' walls are taken to scatter every phonon. The conductivity in grains includes 0.27 W/(m K) of tunnelling, which was calculated again with the walls' scattering added to the modes' widths. The values by axis within one grain include tunnelling.", "Tunnelling isn't calculated again for the mean values without four-phonon scattering and with one isotope of each element, but is held at 0.27 W/(m K).", "By the fitted force constants, the lowest optical mode at Γ is 76 cm⁻¹, with 85% of its kinetic energy on Se (50% on Se2 and 35% on Se1); and the lowest mode of the waves that double the cell, at q = (0, 1/2, 1), is 48 cm⁻¹, with 69% of its kinetic energy on Se (38% on Se2 and 32% on Se1) and 22% on Mn. A mode can be low because its atoms are heavy, so these shares needn't show which atom is held most loosely.", "A separate calculation of its harmonic spectrum, by frozen waves, found no imaginary mode at its own wavevectors.", "The remaining notes are on the crystal's structure and ground state.", "The Mn and Ti ions lie on a symmetry axis and, by a rough count from the net moment, may have their d level partly filled, and no run started from a Jahn–Teller distortion that alternates from ion to ion. So r²SCAN could have missed a gap that needs such a distortion, or an order of the orbitals or charges."]}, "run_times": {"this_property": ["Drawing of randomly displaced supercells: 2 s on 4 vCPUs (AMD EPYC).", "r²SCAN single point, 146 runs (spin-polarised): from 35 s (30 atoms, 32 k-points) to 2.6 min (50 atoms, 24 k-points) on 16 vCPUs, summing to 2.9 h.", "phono3py and FourPhonon, phonon Boltzmann transport with three-phonon scattering and randomly sampled four-phonon processes, after a fit of force constants to given forces (10 atoms, 1,089 three-phonon q-points): 5.1 min on 16 vCPUs (AMD EPYC).", "Together these used 47 vCPU-hours."]}}